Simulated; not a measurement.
{"material": "A free film of tetragonal (P4₂/nmc) Hf0.5Zr0.5O2 with (101) faces, 6 layers of cations thick, at its crystal's own lattice, with 2 × (H2O taken up) on each face of the cell, doped with 1 × (1 Ti for Hf) in the cell", "series": ["A free film of tetragonal (P4₂/nmc) Hf0.5Zr0.5O2 with (101) faces, 6 layers of cations thick, at its crystal's own lattice, with both faces ended alike, doped with 1 × (1 Ti for Hf) in the cell. What changes is the ending.", "A free film of a compound in the phase tetragonal (P4₂/nmc) with (101) faces, 6 layers of cations thick, at its crystal's own lattice, with 2 × (H2O taken up) on each face of the cell, doped with 1 × (1 Ti for the host's cation) in the cell. What changes is the compound.", "A free film of Hf0.5Zr0.5O2, 6 layers of cations thick, with 4 in each, at its crystal's own lattice, with 2 × (H2O taken up) on each face of the cell, doped with 1 × (1 Ti for Hf) in the cell. What changes is the phase and its face.", "A free film of tetragonal (P4₂/nmc) Hf0.5Zr0.5O2 with (101) faces, 6 layers of cations thick, at its crystal's own lattice, with 2 × (H2O taken up) on each face of the cell, doped with 1 × (a dopant's neutral group) in the cell. What changes is the dopant."], "method": "Plane-wave PAW DFT in VASP 6.6.1, with static nuclei and a 600 eV cutoff, on a neutral periodic film of Zr12Hf11TiO52H8 with 14 Å of vacuum and a dipole correction. It was cut from the crystal's r²SCAN+rVV10 structure (indexed on a cell of 3.580, 3.580 and 5.181 Å at 90.0°, 90.0° and 90.0°), with a face of 7.159 × 7.243 Å at 60.4°. Hf and Zr fill alternate planes, which cross the film. Energies are on a 1×2 k-mesh that is shifted off Γ. Levels are on a 2×2 one with Γ, which can miss a band's edge, and so are HSE06's energies, as differences from r²SCAN+rVV10's. One-shot HSE06 is HSE06's energy and levels on r²SCAN+rVV10's orbitals, without self-consistency. There is no vibrational energy, substrate or electrode. The cell has 24 cation sites, 4 in each layer, so the dopants aren't dilute. At each depth the learned potential PET-MAD, with an electrostatic term of ours, searched their sites and surroundings, from the undoped film's r²SCAN+rVV10 structure. The dopants stay in the named layers of cations, or for an anion beside them, and anything that only balances their charge may lie about a layer further. The middle is only 2 layers under a face's, so it isn't the bulk. It is both central layers, which dopants may share, so the sign of the vacuum's step there can depend on which the search took. The faces' water and hydroxyls start as in the undoped film. Their protons may move, and their O may be replaced or taken, but they weren't otherwise searched again. A vacancy is the undoped film's site that ends empty, so one at an adsorbed water's or hydroxyl's place means that this has filled the vacancy in the lattice. A dopant may also take a Zr's place, and that Zr then takes a nearby Hf's in its layer. r²SCAN+rVV10 relaxed the lowest few, with every atom free and steps from PET-MAD, and the other functionals' values are single points on the lowest that keeps the phase, or failing that the lowest. For the solution energy the undoped film takes up 1 cation of rutile TiO2 and gives off 1 cation of monoclinic HfO2. By our own mark, a doped film keeps its phase if the bonds of the half of its cations that lie furthest from the dopants are, as vectors, within 0.16 Å of the undoped film's on average.", "known_errors": ["r²SCAN+rVV10's segregation energies, against 4 estimated from annealed surfaces (Y in ZrO2 and Al2O3, Ca in MgO and Mg in Al2O3): 143% off on average (our mark is 50%), and 3 are too large in size; 4 of 4 have the right sign. This missed our marks. Their trends across dopants, and the solution energies, are unchecked.", "The crystals' ionisation energies in HSE06, one-shot or self-consistent, against 9 from photoemission on oxides and GaN: 7% off on average (our mark is 10%), and 3 are too large in size; the changes between them are 71% off (mark 50%), and 24 of 27 go the right way. This missed our marks.", "A search with twice the effort, from another seed, found a lower form, by over 0.05 eV a cell, in 3 of 35 of the dopants' depths that keep their phase. The largest gain was 1.05 eV a cell, or 70% of their mean solution energy.", "With hydrogen on the faces, the levels depend on which of several nearly tied arrangements is lowest. In 33 of our first 94 watered films with several forms, those within 0.1 eV of each other differed by over 0.5 eV in the vacuum's step, and by up to 1.9 eV, or 30% of an ionisation energy.", "In PBEsol, Quantum ESPRESSO's energies for each area differ from VASP's by 1.1% on average, in 82 of our bare films.", "On average over the 306 of our bare Hf0.5Zr0.5O2 films that had both, one-shot HSE06 differs from self-consistent HSE06 by 0.2% in the energy for each area, +0.05 eV (+0.6%) in the ionisation energy and +0.13 eV (+2.4%) in the gap.", "A dopant's own empty level may be further off. One-shot gaps are wider than self-consistent ones by 10% in TiO2, 32% in CeO2, and within 5% of them in our other compounds that had both.", "A doped film often has several nearly tied forms, and which is lowest can change the vacuum's step by 1 eV, or as much as its whole size."], "doubts": ["Some of these results are doubtful; see the notes after them."], "thickness_at_the_crystal's_density_nm": 1.77, "segregation_energy_eV_per_Ti": {"about": "The film's energy with the dopants there, over that with them in its middle.", "in the top layer": {"r²SCAN+rVV10": -0.332, "r²SCAN": -0.371, "PBEsol": -0.19, "LDA": 0.006, "one-shot HSE06": -0.359, "methods_agree_on_the_sign": "too close to tell"}, "in the second layer": {"r²SCAN+rVV10": -0.169, "r²SCAN": -0.184, "PBEsol": -0.144, "LDA": -0.089, "one-shot HSE06": -0.181, "methods_agree_on_the_sign": "yes"}}, "about_the_edges": "Against the vacuum beside each face. The film's own edges are its last filled and first empty levels, wherever in the film they lie.", "the_undoped_film's_own_edges_eV": {"r²SCAN+rVV10": {"top": {"ionisation_energy": 6.91, "electron_affinity": 2.35}, "bottom": {"ionisation_energy": 6.61, "electron_affinity": 2.05}, "gap": 4.56}, "one-shot HSE06": {"top": {"ionisation_energy": 7.68, "electron_affinity": 1.84}, "bottom": {"ionisation_energy": 7.38, "electron_affinity": 1.54}, "gap": 5.84}}, "about_the_sites": "Coordinations are Hoppe's effective ones, with their weighted bond lengths, and charges are Bader's.", "with_the_dopants": {"in the top layer": {"search": "PET-MAD relaxed 370 starts, of which 25 left the phase, and r²SCAN+rVV10 relaxed 5. Of PET-MAD's starts, 5 came from the forms that like dopants or hosts take. The others ended +0.10, +0.12 (out of the phase), +0.14 and +0.14 eV from this one.", "r²SCAN+rVV10_change_in_the_bonds_far_from_them_A": 0.01, "that_change_in_each_layer_from_the_top_A": [0.63, 0.24, 0.08, 0.03, 0.01, 0.0], "solution_energy_eV_per_Ti": {"r²SCAN+rVV10": -0.156, "r²SCAN": -0.181, "PBEsol": -0.046, "LDA": 0.117, "one-shot HSE06": -0.121, "methods_agree_on_the_sign": "no"}, "change_from_the_undoped_film_in_the_top's_vacuum_over_the_bottom's_eV": {"r²SCAN+rVV10": -0.15, "r²SCAN": -0.15, "PBEsol": -0.12, "LDA": -0.13}, "the_film's_own_edges_eV": {"r²SCAN+rVV10": {"top": {"ionisation_energy": 7.04, "electron_affinity": 3.47}, "bottom": {"ionisation_energy": 6.9, "electron_affinity": 3.32}, "gap": 3.57}, "one-shot HSE06": {"top": {"ionisation_energy": 7.86, "electron_affinity": 2.46}, "bottom": {"ionisation_energy": 7.72, "electron_affinity": 2.32}, "gap": 5.4}}, "r²SCAN+rVV10_sites": [{"what": "Ti", "depth_under_the_top_layer_A": 0.28, "coordination": 5.7, "bond_A": 1.959, "bader_charge_e": 2.35}]}, "in the second layer": {"search": "PET-MAD relaxed 355 starts, of which 67 left the phase, and r²SCAN+rVV10 relaxed 3. Of PET-MAD's starts, 7 came from the forms that like dopants or hosts take. The others ended +0.05 and +0.05 eV from this one.", "r²SCAN+rVV10_change_in_the_bonds_far_from_them_A": 0.01, "that_change_in_each_layer_from_the_top_A": [0.11, 0.15, 0.08, 0.03, 0.01, 0.01], "solution_energy_eV_per_Ti": {"r²SCAN+rVV10": 0.006, "r²SCAN": 0.006, "PBEsol": 0.0, "LDA": 0.022, "one-shot HSE06": 0.057, "methods_agree_on_the_sign": "too close to tell"}, "change_from_the_undoped_film_in_the_top's_vacuum_over_the_bottom's_eV": {"r²SCAN+rVV10": -0.03, "r²SCAN": -0.03, "PBEsol": -0.02, "LDA": -0.02}, "the_film's_own_edges_eV": {"r²SCAN+rVV10": {"top": {"ionisation_energy": 7.03, "electron_affinity": 3.31}, "bottom": {"ionisation_energy": 6.75, "electron_affinity": 3.03}, "gap": 3.72}, "one-shot HSE06": {"top": {"ionisation_energy": 7.82, "electron_affinity": 2.34}, "bottom": {"ionisation_energy": 7.55, "electron_affinity": 2.07}, "gap": 5.47}}, "r²SCAN+rVV10_sites": [{"what": "Ti", "depth_under_the_top_layer_A": 2.97, "coordination": 4.1, "bond_A": 1.885, "bader_charge_e": 2.31}]}, "in the middle": {"search": "PET-MAD relaxed 202 starts, of which 9 left the phase, and r²SCAN+rVV10 relaxed 3. Of PET-MAD's starts, 4 came from the forms that like dopants or hosts take. The others ended -0.04 (out of the phase) and +0.04 eV from this one.", "r²SCAN+rVV10_change_in_the_bonds_far_from_them_A": 0.04, "that_change_in_each_layer_from_the_top_A": [0.03, 0.08, 0.14, 0.09, 0.03, 0.04], "solution_energy_eV_per_Ti": {"r²SCAN+rVV10": 0.175, "r²SCAN": 0.19, "PBEsol": 0.144, "LDA": 0.111, "one-shot HSE06": 0.237, "methods_agree_on_the_sign": "yes"}, "change_from_the_undoped_film_in_the_top's_vacuum_over_the_bottom's_eV": {"r²SCAN+rVV10": -0.02, "r²SCAN": -0.02, "PBEsol": -0.02, "LDA": -0.02}, "the_film's_own_edges_eV": {"r²SCAN+rVV10": {"top": {"ionisation_energy": 6.89, "electron_affinity": 3.47}, "bottom": {"ionisation_energy": 6.61, "electron_affinity": 3.19}, "gap": 3.42}, "one-shot HSE06": {"top": {"ionisation_energy": 7.66, "electron_affinity": 2.49}, "bottom": {"ionisation_energy": 7.38, "electron_affinity": 2.21}, "gap": 5.17}}, "r²SCAN+rVV10_sites": [{"what": "Ti", "depth_under_the_top_layer_A": 5.84, "coordination": 4.3, "bond_A": 1.911, "bader_charge_e": 2.32}]}}, "r²SCAN+rVV10_structure_with_the_dopants_in_the_top_layer": {"cell_A": [[7.159, 0.0, 0.0], [3.58, 6.297, 0.0], [0.0, 0.0, 34.3]], "fractional_positions": {"H": "0.4137 0.1726 0.7964; 0.9798 0.0406 0.7754; 0.6482 0.3114 0.7598; 0.0404 0.3114 0.7598; 0.4930 0.0130 0.2222; 0.9933 0.0128 0.2221; 0.0651 0.3704 0.2036; 0.5646 0.3703 0.2036", "O": "0.4724 0.0553 0.7785; 0.9184 0.1633 0.7586; 0.5082 0.3802 0.7465; 0.1116 0.3803 0.7465; 0.6198 0.7606 0.7264; 0.1096 0.7811 0.7239; 0.7382 0.0141 0.6953; 0.2478 0.0141 0.6952; 0.8053 0.3893 0.6893; 0.2944 0.4115 0.6851; 0.9145 0.6450 0.6517; 0.4405 0.6450 0.6517; 0.9674 0.0651 0.6430; 0.4601 0.0798 0.6361; 0.0910 0.3054 0.6085; 0.6036 0.3054 0.6085; 0.1376 0.7248 0.5999; 0.6377 0.7248 0.5983; 0.2673 0.9597 0.5644; 0.7729 0.9597 0.5644; 0.3053 0.3893 0.5563; 0.8030 0.3940 0.5542; 0.4367 0.6220 0.5216; 0.9414 0.6220 0.5216; 0.4761 0.0477 0.5128; 0.9765 0.0468 0.5125; 0.6093 0.2800 0.4782; 0.1106 0.2800 0.4782; 0.6446 0.7108 0.4698; 0.1433 0.7134 0.4687; 0.2796 0.9427 0.4354; 0.7776 0.9427 0.4354; 0.8163 0.3673 0.4265; 0.3162 0.3674 0.4264; 0.4492 0.6019 0.3919; 0.9486 0.6019 0.3919; 0.9849 0.0301 0.3828; 0.4844 0.0310 0.3824; 0.6196 0.2614 0.3496; 0.1188 0.2615 0.3496; 0.1583 0.6831 0.3400; 0.6583 0.6831 0.3400; 0.7891 0.9219 0.3045; 0.2888 0.9218 0.3045; 0.3284 0.3431 0.2938; 0.8282 0.3434 0.2935; 0.9604 0.5793 0.2616; 0.4601 0.5793 0.2616; 0.5086 0.9827 0.2498; 0.0085 0.9829 0.2497; 0.1350 0.2308 0.2148; 0.6344 0.2307 0.2148", "Hf": "0.4330 0.1340 0.7228; 0.7812 0.4375 0.6279; 0.2876 0.4249 0.6261; 0.1232 0.7536 0.5400; 0.6251 0.7498 0.5385; 0.4635 0.0729 0.4532; 0.9645 0.0708 0.4530; 0.8063 0.3874 0.3674; 0.3066 0.3868 0.3671; 0.1518 0.6963 0.2819; 0.6519 0.6959 0.2819", "Zr": "0.9332 0.6355 0.7103; 0.4316 0.6354 0.7102; 0.2837 0.9401 0.6236; 0.7763 0.9400 0.6236; 0.6213 0.2582 0.5380; 0.1205 0.2582 0.5380; 0.4607 0.5777 0.4516; 0.9615 0.5777 0.4516; 0.3003 0.8994 0.3645; 0.8002 0.8995 0.3645; 0.1418 0.2162 0.2732; 0.6418 0.2162 0.2731", "Ti": "0.9542 0.0917 0.7037"}}, "notes_on_the_results": {"doubts": ["The film with the dopants in the middle is only metastable. Another, in which the bonds far from them change by 0.26 Å, lies 0.04 eV a cell lower in r²SCAN+rVV10. No barrier towards the lower film was calculated, so this one may only rest on a shoulder on the way there.", "The undoped film may have such a lower form too, whether or not its own record has found one, so this doesn't show that the dopants cause it."]}, "run_times": ["a crystal's r²SCAN+rVV10 relaxation in VASP, with steps from PET-MAD, 2 runs (12 atoms): 246 to 473 s each on 16 vCPUs (AMD EPYC).", "a search of the faces with the learned potential PET-MAD, 4 runs (72 to 84 atoms): 333 to 1,520 s each on 16 vCPUs (AMD EPYC).", "a film's r²SCAN+rVV10 relaxation in VASP, with steps from PET-MAD, 26 runs (72 to 84 atoms): 928 to 3,591 s each on 16 vCPUs (AMD EPYC, Intel Xeon).", "a search of the dopants' sites with the learned potential PET-MAD, 10 runs (84 atoms): 215 to 375 s each on 32 vCPUs (AMD EPYC, Intel Xeon).", "a search of the dopants' sites with the learned potential PET-MAD, 7 runs (84 atoms): 48 to 166 s each on 8 vCPUs (AMD EPYC, Intel Xeon).", "a film's single points in VASP, in r²SCAN+rVV10, r²SCAN, PBEsol and the LDA, with Bader's charges by critic2, 4 runs (84 atoms): 1,475 to 2,642 s each on 16 vCPUs (AMD EPYC, Intel Xeon).", "a film's one-shot HSE06 single point in VASP, after one in r²SCAN+rVV10, 4 runs (84 atoms): 1,384 to 1,836 s each on 32 vCPUs (AMD EPYC, Intel Xeon).", "a crystal's single points in VASP, in r²SCAN+rVV10, r²SCAN, PBEsol and the LDA, with Bader's charges by critic2, 2 runs (6 to 12 atoms): 170 to 261 s each on 8 vCPUs (AMD EPYC).", "a crystal's one-shot HSE06 single point in VASP, after one in r²SCAN+rVV10, 3 runs (6 to 12 atoms): 135 to 313 s each on 8 vCPUs (AMD EPYC).", "a crystal's r²SCAN+rVV10 relaxation in VASP, with steps from PET-MAD (6 atoms): 218 s on 8 vCPUs (AMD EPYC).", "a crystal's single points in VASP, in r²SCAN+rVV10, r²SCAN, PBEsol and the LDA, with Bader's charges by critic2 (12 atoms): 176 s on 16 vCPUs (AMD EPYC)."]}